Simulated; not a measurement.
{"formula": "PbS", "space_group": "Fm-3m", "property": "a first look at the mean thermal expansion and, from orthorhombic up, each axis's", "method": {"name": "quasi-harmonic phonons in a learned potential, starting from the crystal as relaxed in r²SCAN+rVV10", "program": "the learned potential PET-OMAD", "settings": {"potential": "PET-OMAD"}, "run_in": "PET-OMAD", "by_quantity": ["bulk modulus: PET-OMAD, Reuss's bound at 300 K, on a structure that the potential relaxed and DFT didn't", "Grüneisen parameter, linear thermal expansion: PET-OMAD, quasi-harmonic to first order, on a structure that the potential relaxed and DFT didn't, at 300 K", "heat capacity: PET-OMAD, quasi-harmonic to first order, at constant pressure, on a structure that the potential relaxed and DFT didn't, at 300 K"], "in_general": "The potential, not DFT, relaxes the crystal, whose phonons are calculated with it pulled and pushed. Grüneisen's relation gives the expansion, at the volume of 0 K. A potential's phonons can change erratically with strain. Which axis expands most is often wrong. The potential gives the forces and stresses. Our own scripts relax the crystal and take its compliance and force constants by finite differences, phonopy interpolates those, and the scripts sum over the modes.", "caveats": ["This first-order formula was chosen here over the full quasi-harmonic one because it matched measured expansions better, and this crystal may have been among those compared."]}, "structure": {"cell": {"a": 5.941}, "sites": [["Pb", "4a", 0, 0, 0], ["S", "4b", 0.5, 0.5, 0.5]], "relaxed_in": "r²SCAN+rVV10", "starting_structure": "a measured one from the Crystallography Open Database"}, "values": {"mean_linear_thermal_expansion_at_300_K_by_a_learned_potential_in_10⁻⁶/K": 24.1, "mean_linear_thermal_expansion_from_300_to_1000_K_by_a_learned_potential_in_10⁻⁶/K": null, "mean_Grüneisen_parameter_at_300_K_by_a_learned_potential": 2.43, "thermal_pressure_coefficient_at_300_K_by_a_learned_potential_in_MPa/K": 3.79, "Reuss_bulk_modulus_at_300_K_by_a_learned_potential_in_GPa": "49.8 (and 53.4 at 0 K without vibrations)", "heat_capacity_at_constant_pressure_at_300_K_by_a_learned_potential_in_J/(K·mol_of_atoms)": 25.5, "thermal_expansion_along_a_at_300_K_by_a_learned_potential_in_10⁻⁶/K": 24.1, "thermal_expansion_along_b_at_300_K_by_a_learned_potential_in_10⁻⁶/K": 24.1, "thermal_expansion_along_c_at_300_K_by_a_learned_potential_in_10⁻⁶/K": 24.1}, "notes_on_the_results": {"notes": ["Thermal expansion, quasi-harmonic to first order, in the learned potential PET-OMAD, which learned PBEsol. The potential itself relaxed the crystal, to 25.73 Å³ per atom, and every value here is for that structure, which DFT didn't relax. The phonons are on a dense mesh, with the crystal pulled and pushed a little. It leaves out electrons, spins, defects, melting and other changes of phase, and any anharmonicity beyond the modes' shift with strain.", "At 300 K the mean linear coefficient is 24.1 × 10⁻⁶/K. The mean coefficient is 20.3 at 100 K, 23.4 at 200 K, 24.3 at 400 K, 24.4 at 500 K and 24.5 at 700 K. By 1000 K its mean length has changed by over 1.7%, beyond which this first-order theory isn't trusted. At face value, and if the crystal stays solid, it gives an average of 24.5 from 300 to 1000 K, which isn't counted as a result. The modes and the stiffness are kept as at 0 K, so a real crystal's coefficient usually rises further when hot.", "At 300 K the coefficient is the mean Grüneisen parameter, 2.43, times the heat capacity, 1.56 J/(K cm³), over three times the bulk modulus, 52.5 GPa by Reuss's bound, all at the volume that zero-point motion gives at 0 K. The first two multiply to the thermal pressure coefficient, by which the pressure rises at fixed volume: 3.79 MPa/K.", "The lower half of the modes, at 53 cm⁻¹ on average and with 96% of their kinetic energy on Pb, have a Grüneisen parameter of 2.32, and add 11.7 × 10⁻⁶/K to the mean coefficient. For the upper half (159 cm⁻¹, 96% on S) those are 2.55 and 12.3.", "Zero-point motion changes the static crystal's volume by +0.53%, and warming to 300 K by a further +1.76%. That takes the bulk modulus from the static crystal's 53.4 GPa to 49.8. The heat capacity at 300 K is 24.3 J/(K·mol of atoms) at constant volume, and 25.5 at constant pressure."]}, "run_times": {"this_calculation": ["The learned potential PET-OMAD, relaxation (2 atoms): 9 s on 4 vCPUs (AMD EPYC).", "The learned potential PET-OMAD, relaxation, and quasi-harmonic phonons in supercells (2-atom unit cell): 23 s on 4 vCPUs (AMD EPYC).", "Together these used 2.1 vCPU-minutes."]}}